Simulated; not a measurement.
{"formula": "Ba2ScInS5", "space_group": "Cmc2_1", "property": "spin–orbit splittings at the band edges", "method": {"name": "r²SCAN with spin–orbit coupling", "program": "dft", "known_error": "In our tests on 11 semiconductors with no atom heavier than tellurium, r²SCAN's split-off energies were typically 5% under the measured ones (in Carrier and Wei, arXiv:cond-mat/0403409), while its gaps are usually too narrow, and its spin splittings have had only one test against measurement (Sakano et al., arXiv:1205.3005)."}, "notes": ["The bands, and so the gap, were made self-consistent with spin–orbit coupling, with no atom moved.", "Coordinates of k are in the reciprocal axes of the conventional cell.", "The remaining notes are on the crystal's structure and ground state.", "The gap in r²SCAN+rVV10 is typically 20 to 30% too narrow, by our tests."], "caution": "Some of these results are doubtful; see the notes after them.", "structure": {"cell": {"a": 4.031, "b": 17.85, "c": 12.78}, "sites": [["Ba", "4a", 0, 0.1171, 0], ["Ba", "4a", 0, 0.1361, 0.3744], ["Sc", "4a", 0, 0.2141, 0.6648], ["In", "4a", 0, 0.4469, 0.2399], ["S", "4a", 0, 0.0554, 0.6285], ["S", "4a", 0, 0.2893, 0.0367], ["S", "4a", 0, 0.3112, 0.3048], ["S", "4a", 0, 0.3511, 0.6832], ["S", "4a", 0, 0.4955, 0.9094]], "relaxed_in": "r²SCAN+rVV10", "starting_structure": "a calculated one from the Alexandria database"}, "values": {"r²SCAN_gap_without_the_coupling_eV": 2.21, "r²SCAN_gap_with_the_coupling_eV": 2.18, "valence_top_at": "Γ", "conduction_bottom_at": "zone-boundary point k = (0, 1, 0)", "valence_spin_splitting_meV": 0, "valence_spin_splitting_coefficient_α_eV_Å": 0.11, "conduction_spin_splitting_meV": 0, "conduction_spin_splitting_coefficient_α_eV_Å": "under 0.05"}, "ground_state": {"method": "r²SCAN+rVV10", "program": "dft", "energy_above_hull_meV_per_atom": 14, "magnetic_order": "none"}, "notes_on_the_results": {"notes": ["Without the coupling, the valence edge at Γ has three levels within 97 meV. With it, the second pair of levels there lies 54 meV lower than the first, and the third 151 meV lower. The closest fit to one threefold level has a split-off energy of 101 meV. That doesn't count as a value, since without the coupling another level lies only 87 meV beyond them, and may be among those pairs.", "Without the coupling, the conduction edge isn't a threefold level that lies clear of the other bands, so it gets no split-off energy.", "Spins at the valence edge: the band's two branches lie within 1 meV of each other. Near Γ they part by 2αk, with a linear coefficient α of 0.11 eV Å along [0 1 0] and next to nothing across it. The spins keep mostly to one axis, along [1 0 0]. Their component along it makes up 97% of their squared length, with each direction of k weighted by its splitting squared. But the spin–orbit field that splits the branches keeps less to one axis than the spins do, since they follow it more fully along some axes than along others. The field's share, which is the largest α² over the sum of α² along α's three principal axes, is 93%, and counts as the overall share. Rashba's pattern makes up 34% of the spins' squared length, with the same weights.", "Spins at the conduction edge: the band's two branches lie within 1 meV of each other. Near the zone-boundary point k = (0, 1, 0) they have no splitting that is linear in k, or one with a coefficient under 0.05 eV Å. The fit gives about 0.012, which is too small to be resolved here."]}, "run_times": {"this_property": ["r²SCAN single point (18 atoms, 24 k-points): 19 s on 4 vCPUs (AMD EPYC).", "r²SCAN single point (18 atoms, 120 k-points): 15 s on 16 vCPUs (AMD EPYC).", "r²SCAN single point with band energies (18 atoms, 24 k-points, bands at 48 k-points): 19 s on 16 vCPUs (AMD EPYC).", "r²SCAN single point with band energies (18 atoms, 24 k-points, bands at 16 k-points): 12 s on 4 vCPUs (AMD EPYC).", "r²SCAN+SOC single point with band energies (18 atoms, 24 k-points, with a search for the band edges over many further k-points): 95 s on 16 vCPUs (AMD EPYC).", "Together these used 36 vCPU-minutes."]}}